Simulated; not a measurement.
{"formula": "Zr3NiIrPdAl3", "space_group": "P-6", "property": "Bader charges", "method": {"name": "r²SCAN, with Bader's analysis of the density", "program": "our DFT code", "known_error": "In our tests on over 100 crystals, our DFT code's and VASP's mean charges of an element differed by 0.01 e in the median, and by about 0.3 e at most, in perchlorates, where our DFT code's match a calculation with all the electrons."}, "notes": ["A Bader charge is not an oxidation state: in a salt it's usually smaller, and in an alloy it also counts how the atoms share the space.", "Our own script averages the atoms' charges, and gives any maximum of the density on a bond between two like atoms of a non-metal or metalloid to those atoms.", "Electrons between the atoms, as in an electride, count as an atom's unless the density has a maximum there.", "The values leave out spin–orbit coupling."], "values": {"mean_charges_e": {"Zr": 1.61, "Ni": -2.97, "Ir": -3.02, "Pd": -2.2, "Al": 1.12}, "mean_basin_volumes_Å3": {"Zr": 13.9, "Ni": 24.7, "Ir": 28.8, "Pd": 25.4, "Al": 10.7}}, "structure": {"cell": {"a": 7.154, "c": 3.444}, "sites": [["Zr", "3j", 0.0084, 0.4043, 0], ["Ni", "1a", 0, 0, 0], ["Ir", "1d", "1/3", "2/3", 0.5], ["Pd", "1f", "2/3", "1/3", 0.5], ["Al", "3k", 0.2468, 0.2444, 0.5]], "relaxed_in": "r²SCAN", "starting_structure": "a calculated one from the Open Quantum Materials Database"}, "ground_state": {"method": "r²SCAN", "program": "our DFT code", "energy_above_hull_meV_per_atom": 0, "magnetic_order": "none"}, "run_times": {"this_property": ["Our DFT code, r²SCAN single point with Bader charges (9 atoms, 686 k-points): 41 s on 4 vCPUs (AMD EPYC)."]}}